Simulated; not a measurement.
{"material": "MoN on SiGe(001)", "family": "metallic compounds on silicon and germanium", "design": {"semiconductor": "SiGe", "face": "(001)", "contact": "MoN"}, "name": "MoN on SiGe(001)", "semiconductor": "SiGe", "semiconductor_face": "(001)", "contact": "MoN", "contact_structure": "rock salt", "contact_space_group": "Fm-3m", "spin": "none, so any magnetic order is left out", "terminating_element": null, "segregated_element": null, "method": "Periodic cells of alternating semiconductor and contact, each with two interfaces and its own orientation of the contact, which takes the strain. The learned potential PET-MAD chose each cell's endings and arrangement. Our DFT code then relaxed all but the semiconductor's middle in r²SCAN (PAW, 480 eV). A barrier joins r²SCAN's Fermi level to the bulk's HSE06 band edges through the electrostatic potential in that middle, with spin–orbit coupling in the valence edge. It and the interface energy are means of the cell's two interfaces. The interface energy is against the bulk semiconductor and a bulk supercell of the strained contact that is free to distort, at the chemical potentials given, which are in the middle of any range that is left free, and against the pure element for any added atoms. That supercell has the area in which the cell was searched, and is at least 8 Å thick. The interface energy with no reservoir has each cell at the potentials that favour it least, of those that the two crystals allow. A relaxation has settled once its forces are under 0.12 eV/Å and the next step promises under 0.03 eV, or once they are under 0.35 eV/Å and two steps have gained under 0.03 eV.", "check_against_measurements": {"summary": "This method failed its comparison with measurements on such contacts. Against published barriers of 12 compound contacts on Si and Ge, half of them sputtered nitrides and most with one reading, it was 0.30 eV off (root mean square). The difference between two contacts was 0.36 eV off, which is worse than the 0.26 eV of predicting none, and had the right sign in only 7 of 18 pairs that differ by 0.2 eV or more. Three of the nitrides, including the worst miss, had an amorphous layer at the interface, which the calculation lacks, but it fails without them too. SiGe and interface energies are unchecked. So these values are this method's, and aren't known to be a real contact's.", "properties": {}}, "notes": ["every interface is clean and at 0 K; the search lets the outer 3 to 4 Å of each crystal mix, which for a reactive metal can take up most or all of the contact, as that may be only 11 Å thick", "the search is short and can miss the lowest arrangement, and the barriers have no image lowering or band bending", "the k-mesh is shifted to leave out the zone's centre, so states at a band's very edge aren't sampled; a negative barrier means that the Fermi level lies in the band, and its size is rough", "VASP supplied the band edges' small steps from the k-mesh to the true extrema, and the spin–orbit shift", "SiGe is an ordered crystal, which stands for the alloy with equal parts"], "caution": "Some of these results are doubtful; see the notes after them.", "electron_barrier_eV": 0.78, "hole_barrier_eV": 0.26, "hse06_band_gap_eV": 1.03, "interface_energy_J_per_m2": 0.07, "interface_energy_with_no_reservoir_J_per_m2": 0.18, "values_are": "means over the cells", "cells_without_a_result": 0, "barrier_standard_error_eV": 0.14, "barrier_standard_error_is": "from the 0.14 eV by which such a contact's cells usually scatter", "chemical_potentials_against_the_elements_eV": {"Si": 0.01, "Ge": 0.01, "Mo": -0.08, "N": -0.08}, "cells": [{"contact_face": "(111)", "contact_strains_percent": [0.8, -5.8], "area_angstrom2": 92.2, "formula": "Ge48Mo60N73Si54", "electron_barrier_eV": 0.78, "hole_barrier_eV": 0.26, "interface_energy_J_per_m2": 0.07, "rough_electron_barriers_at_the_semiconductors_upper_and_lower_faces_from_the_field_in_its_middle_eV": [0.67, 0.89], "k_mesh": [4, 4, 1], "largest_force_eV_per_angstrom": 0.232, "relaxation_settled": false, "thickest_mixed_layer_angstrom": 1.6, "contact_atoms": 133, "contact_atoms_over_3.6_angstrom_from_the_semiconductors": 83, "structure_from_the_learned_potential": {"lattice_angstrom": [[3.921, 7.841, 0.0], [-7.841, 7.841, 0.0], [1.795, 0.324, 38.395]], "species": ["N", "N", "N", "N", "N", "N", "N", "N", "N", "N", "N", "N", "Mo", "Mo", "Mo", "Mo", "Mo", "Mo", "Mo", "Mo", "Mo", "Mo", "Mo", "Mo", "N", "N", "N", "N", "N", "N", "N", "N", "N", "N", "N", "N", "Si", "Si", "Si", "Si", "Si", "Si", "Ge", "Ge", "Ge", "Ge", "Ge", "Ge", "Si", "Si", "Si", "Si", "Si", "Si", "Ge", "Ge", "Ge", "Ge", "Ge", "Ge", "Si", "Si", "Si", "Si", "Si", "Si", "Ge", "Ge", "Ge", "Ge", "Ge", "Ge", "Si", "Si", "Si", "Si", "Si", "Si", "Ge", "Ge", "Ge", "Ge", "Ge", "Ge", "Si", "Si", "Si", "Si", "Si", "Si", "Ge", "Ge", "Ge", "Ge", "Ge", "Ge", "Si", "Si", "Si", "Si", "Si", "Si", "Ge", "Ge", "Ge", "Ge", "Ge", "Ge", "Si", "Si", "Si", "Si", "Si", "Si", "Ge", "Ge", "Ge", "Ge", "Ge", "Ge", "Si", "Si", "Si", "Si", "Si", "Si", "Ge", "Ge", "Ge", "Ge", "Ge", "Ge", "N", "Si", "Si", "Si", "Si", "Si", "Si", "N", "N", "N", "N", "N", "N", "N", "N", "N", "N", "N", "N", "Mo", "Mo", "Mo", "Mo", "Mo", "Mo", "Mo", "Mo", "Mo", "Mo", "Mo", "Mo", "N", "N", "N", "N", "N", "N", "N", "N", "N", "N", "N", "N", "Mo", "Mo", "Mo", "Mo", "Mo", "Mo", "Mo", "Mo", "Mo", "Mo", "Mo", "Mo", "N", "N", "N", "N", "N", "N", "N", "N", "N", "N", "N", "N", "Mo", "Mo", "Mo", "Mo", "Mo", "Mo", "Mo", "Mo", "Mo", "Mo", "Mo", "Mo", "N", "N", "N", "N", "N", "N", "N", "N", "N", "N", "N", "N", "Mo", "Mo", "Mo", "Mo", "Mo", "Mo", "Mo", "Mo", "Mo", "Mo", "Mo", "Mo"], "cartesian_positions_angstrom": [[-5.532, 11.52, -16.087], [0.407, 11.639, -15.8], [-0.553, 3.723, -15.859], [-6.818, 8.97, -15.898], [-2.577, 11.594, -15.906], [-0.894, 9.002, -15.702], [0.703, 6.405, -15.784], [-5.22, 6.38, -15.851], [-2.224, 6.39, -15.852], [2.006, 9.029, -15.734], [-3.855, 9.039, -15.73], [-4.198, 14.324, -15.968], [-4.224, 12.595, -14.803], [-2.251, 4.847, -14.361], [-3.63, 7.224, -14.442], [1.032, 4.6, -14.526], [-1.146, 12.376, -14.434], [0.415, 10.019, -14.322], [2.311, 7.118, -14.4], [-0.278, 1.816, -14.457], [-5.478, 9.984, -14.41], [-0.965, 7.302, -14.291], [-2.286, 9.893, -14.267], [-6.748, 7.334, -14.395], [-2.743, 13.277, -13.421], [-0.579, 5.409, -13.389], [-3.954, 10.946, -13.416], [2.445, 5.38, -13.21], [-3.756, 5.579, -13.325], [3.595, 8.101, -13.102], [0.714, 3.054, -13.195], [-2.477, 8.204, -13.023], [-0.925, 10.913, -12.999], [-5.143, 8.18, -13.258], [0.653, 8.127, -13.28], [-2.148, 3.378, -12.746], [-3.966, 12.447, -12.326], [-0.497, 3.905, -12.176], [-3.665, 3.607, -11.785], [-3.922, 8.133, -11.927], [3.218, 8.009, -11.397], [0.819, 7.876, -11.554], [-3.891, 5.892, -10.652], [-3.951, 10.097, -10.506], [0.056, 5.786, -10.536], [-0.108, 2.182, -10.314], [-3.936, 13.803, -10.332], [0.065, 9.706, -10.202], [-5.799, 5.881, -9.138], [-1.953, 5.914, -9.168], [-5.886, 9.836, -9.099], [-2.029, 9.797, -9.076], [1.928, 5.783, -9.006], [-1.944, 1.999, -8.829], [-5.868, 7.842, -7.702], [-1.944, 11.769, -7.682], [-1.976, 7.835, -7.677], [1.962, 7.783, -7.592], [-1.973, 4.024, -7.602], [-5.878, 11.708, -7.59], [0.026, -0.017, -6.254], [-0.006, 3.933, -6.23], [-0.02, 7.833, -6.25], [-3.936, 3.94, -6.242], [-3.927, 7.838, -6.266], [-3.895, 11.764, -6.251], [0.0, 1.96, -4.852], [0.0, 5.881, -4.852], [0.0, 9.802, -4.852], [-3.921, 5.881, -4.852], [-3.921, 9.802, -4.852], [-3.921, 13.722, -4.852], [-1.96, 13.722, -3.465], [-5.881, 9.802, -3.465], [1.96, 5.881, -3.465], [1.96, 9.802, -3.465], [-1.96, 5.881, -3.465], [-1.96, 9.802, -3.465], [-5.881, 7.841, -2.079], [1.96, 3.921, -2.079], [1.96, 7.841, -2.079], [-1.96, 3.921, -2.079], [-1.96, 7.841, -2.079], [-1.96, 11.762, -2.079], [-3.921, 3.921, -0.693], [-3.921, 7.841, -0.693], [-3.921, 11.762, -0.693], [0.0, 0.0, -0.693], [0.0, 3.921, -0.693], [0.0, 7.841, -0.693], [-3.921, 5.881, 0.693], [-3.921, 9.802, 0.693], [-3.921, 13.722, 0.693], [0.0, 1.96, 0.693], [0.0, 5.881, 0.693], [0.0, 9.802, 0.693], [1.96, 9.802, 2.079], [-1.96, 5.881, 2.079], [-1.96, 9.802, 2.079], [-5.881, 5.881, 2.079], [-5.881, 9.802, 2.079], [1.96, 5.881, 2.079], [-1.96, 3.921, 3.465], [-1.96, 7.841, 3.465], [-1.96, 11.762, 3.465], [-5.881, 7.841, 3.465], [1.96, 3.921, 3.465], [1.96, 7.841, 3.465], [0.0, 0.0, 4.852], [0.0, 3.921, 4.852], [0.0, 7.841, 4.852], [-3.921, 3.921, 4.852], [-3.921, 7.841, 4.852], [-3.921, 11.762, 4.852], [0.012, 1.945, 6.266], [0.023, 5.899, 6.161], [-0.011, 9.796, 6.314], [-3.997, 5.87, 6.218], [-3.935, 9.805, 6.283], [-3.862, 13.721, 6.234], [-1.97, 5.893, 7.441], [1.978, 5.981, 7.52], [1.996, 9.766, 7.709], [-5.891, 9.742, 7.731], [-2.005, 9.789, 7.742], [-1.966, 13.652, 7.745], [1.792, 4.041, 8.856], [-1.779, 4.035, 8.874], [-2.101, 7.692, 8.955], [2.135, 7.778, 9.116], [-5.906, 7.754, 9.163], [-1.97, 11.692, 9.228], [0.02, 4.339, 9.551], [-0.046, 7.886, 10.066], [-3.699, 4.174, 10.492], [-4.167, 12.019, 10.49], [-3.914, 7.273, 10.571], [-3.827, 15.305, 10.855], [0.035, 4.651, 11.195], [-4.179, 5.684, 11.404], [-3.744, 13.554, 11.476], [-0.273, 8.269, 11.7], [-3.044, 3.11, 11.751], [-4.739, 10.958, 11.796], [-1.372, 5.478, 11.832], [-6.362, 8.129, 11.978], [-3.356, 8.178, 11.964], [1.257, 5.576, 12.015], [2.819, 8.178, 12.061], [0.026, 3.138, 12.095], [-1.92, 10.837, 12.217], [1.01, 9.241, 12.981], [-4.904, 9.217, 13.012], [-1.729, 9.028, 13.042], [-2.934, 6.369, 13.083], [2.855, 6.355, 13.133], [0.302, 1.427, 13.136], [-6.166, 6.401, 13.09], [-0.414, 11.662, 13.211], [-3.428, 11.837, 13.143], [-0.281, 6.661, 13.103], [1.682, 3.844, 13.228], [-1.681, 3.91, 13.148], [-4.589, 7.31, 14.348], [-3.279, 10.006, 14.414], [1.312, 7.399, 14.412], [-0.352, 10.014, 14.551], [-3.561, 15.191, 14.582], [-1.348, 2.182, 14.45], [-0.017, 4.789, 14.491], [-1.666, 7.42, 14.581], [-6.181, 10.054, 14.637], [-1.901, 12.54, 14.562], [-2.943, 4.794, 14.641], [-4.865, 12.626, 14.671], [-0.113, 6.489, 15.761], [1.485, 3.97, 15.963], [-4.66, 9.004, 15.684], [-3.07, 6.531, 15.893], [-1.425, 3.868, 15.812], [0.166, 1.361, 15.88], [-5.928, 6.384, 15.783], [-0.46, 11.748, 15.969], [1.192, 9.08, 15.721], [2.794, 6.57, 15.897], [-3.36, 11.674, 15.832], [-1.823, 9.177, 15.87], [1.146, 7.481, 17.084], [-5.243, 12.9, 17.398], [-3.481, 10.069, 17.106], [-1.964, 7.625, 17.346], [-0.137, 4.866, 17.131], [-6.603, 10.257, 17.42], [-4.643, 7.4, 17.091], [-3.253, 4.968, 17.411], [-1.477, 2.217, 17.081], [-4.071, 15.57, 17.394], [-2.081, 12.595, 17.194], [-0.69, 10.157, 17.396], [-1.536, 5.735, 18.488], [-0.311, 3.259, 18.576], [-6.115, 8.321, 18.229], [-4.774, 5.83, 18.634], [-2.903, 3.058, 18.527], [2.313, 8.563, 18.6], [-3.453, 13.773, 18.216], [-2.218, 10.951, 18.67], [-0.286, 8.266, 18.513], [1.083, 5.952, 18.585], [-4.832, 10.955, 18.544], [-3.461, 8.543, 18.564], [-0.462, 6.768, 19.988], [1.209, 4.119, 19.83], [-5.166, 9.36, 19.858], [-3.296, 6.727, 19.847], [-1.758, 4.201, 19.96], [-0.236, 1.619, 19.998], [-6.495, 7.01, 19.768], [-0.565, 11.832, 19.76], [0.836, 9.385, 20.036], [2.396, 6.875, 19.986], [-3.864, 12.373, 19.676], [-1.935, 9.221, 19.91], [-3.264, 4.997, 21.23], [-1.618, 2.387, 21.352], [-3.999, 15.547, 21.242], [-2.174, 12.516, 20.878], [-0.633, 10.18, 21.309], [0.995, 7.611, 21.333], [-5.282, 12.925, 21.171], [-3.508, 10.013, 21.154], [-1.968, 7.594, 21.278], [-0.256, 4.951, 21.285], [-6.573, 10.221, 21.218], [-4.889, 7.556, 21.135]]}, "structure_relaxed_in_r2scan": {"lattice_angstrom": [[3.921, 7.841, 0.0], [-7.841, 7.841, 0.0], [1.925, 0.281, 38.482]], "species": ["N", "N", "N", "N", "N", "N", "N", "N", "N", "N", "N", "N", "Mo", "Mo", "Mo", "Mo", "Mo", "Mo", "Mo", "Mo", "Mo", "Mo", "Mo", "Mo", "N", "N", "N", "N", "N", "N", "N", "N", "N", "N", "N", "N", "Si", "Si", "Si", "Si", "Si", "Si", "Ge", "Ge", "Ge", "Ge", "Ge", "Ge", "Si", "Si", "Si", "Si", "Si", "Si", "Ge", "Ge", "Ge", "Ge", "Ge", "Ge", "Si", "Si", "Si", "Si", "Si", "Si", "Ge", "Ge", "Ge", "Ge", "Ge", "Ge", "Si", "Si", "Si", "Si", "Si", "Si", "Ge", "Ge", "Ge", "Ge", "Ge", "Ge", "Si", "Si", "Si", "Si", "Si", "Si", "Ge", "Ge", "Ge", "Ge", "Ge", "Ge", "Si", "Si", "Si", "Si", "Si", "Si", "Ge", "Ge", "Ge", "Ge", "Ge", "Ge", "Si", "Si", "Si", "Si", "Si", "Si", "Ge", "Ge", "Ge", "Ge", "Ge", "Ge", "Si", "Si", "Si", "Si", "Si", "Si", "Ge", "Ge", "Ge", "Ge", "Ge", "Ge", "N", "Si", "Si", "Si", "Si", "Si", "Si", "N", "N", "N", "N", "N", "N", "N", "N", "N", "N", "N", "N", "Mo", "Mo", "Mo", "Mo", "Mo", "Mo", "Mo", "Mo", "Mo", "Mo", "Mo", "Mo", "N", "N", "N", "N", "N", "N", "N", "N", "N", "N", "N", "N", "Mo", "Mo", "Mo", "Mo", "Mo", "Mo", "Mo", "Mo", "Mo", "Mo", "Mo", "Mo", "N", "N", "N", "N", "N", "N", "N", "N", "N", "N", "N", "N", "Mo", "Mo", "Mo", "Mo", "Mo", "Mo", "Mo", "Mo", "Mo", "Mo", "Mo", "Mo", "N", "N", "N", "N", "N", "N", "N", "N", "N", "N", "N", "N", "Mo", "Mo", "Mo", "Mo", "Mo", "Mo", "Mo", "Mo", "Mo", "Mo", "Mo", "Mo"], "cartesian_positions_angstrom": [[-5.55, 11.515, -16.153], [0.441, 11.566, -15.741], [-0.477, 3.671, -15.994], [-6.76, 8.895, -15.961], [-2.548, 11.515, -15.917], [-0.873, 8.945, -15.634], [0.796, 6.306, -15.933], [-5.082, 6.258, -15.817], [-2.142, 6.328, -15.771], [2.097, 8.947, -15.865], [-3.787, 8.91, -15.718], [-4.227, 14.222, -16.091], [-4.211, 12.5, -14.77], [-2.323, 4.787, -14.288], [-3.616, 7.134, -14.392], [1.081, 4.516, -14.592], [-1.116, 12.335, -14.383], [0.396, 10.033, -14.228], [2.335, 7.002, -14.498], [-0.232, 1.724, -14.531], [-5.505, 9.92, -14.368], [-1.028, 7.284, -14.183], [-2.285, 9.806, -14.188], [-6.735, 7.303, -14.358], [-2.746, 13.262, -13.395], [-0.582, 5.336, -13.4], [-3.956, 10.909, -13.336], [2.424, 5.344, -13.227], [-3.772, 5.505, -13.179], [3.558, 8.042, -13.158], [0.684, 3.0, -13.254], [-2.459, 8.129, -12.926], [-0.968, 10.853, -12.92], [-5.172, 8.132, -13.188], [0.668, 8.1, -13.304], [-2.179, 3.363, -12.674], [-3.971, 12.435, -12.342], [-0.484, 3.903, -12.201], [-3.702, 3.646, -11.753], [-3.943, 8.038, -11.893], [3.213, 7.965, -11.436], [0.831, 7.859, -11.568], [-3.91, 5.855, -10.563], [-3.946, 9.938, -10.419], [0.042, 5.788, -10.534], [-0.096, 2.148, -10.36], [-3.952, 13.749, -10.322], [0.07, 9.691, -10.221], [-5.836, 5.873, -9.078], [-1.938, 5.908, -9.12], [-5.92, 9.847, -9.064], [-1.986, 9.798, -9.028], [1.906, 5.785, -8.989], [-1.934, 1.991, -8.848], [-5.882, 7.842, -7.679], [-1.949, 11.766, -7.645], [-1.978, 7.822, -7.647], [1.967, 7.794, -7.599], [-1.966, 4.001, -7.597], [-5.883, 11.721, -7.573], [0.012, -0.015, -6.243], [-0.008, 3.931, -6.219], [-0.009, 7.834, -6.245], [-3.927, 3.937, -6.234], [-3.934, 7.839, -6.258], [-3.905, 11.764, -6.236], [0.0, 1.96, -4.852], [0.0, 5.881, -4.852], [0.0, 9.802, -4.852], [-3.921, 5.881, -4.852], [-3.921, 9.802, -4.852], [-3.921, 13.722, -4.852], [-1.96, 13.722, -3.465], [-5.881, 9.802, -3.465], [1.96, 5.881, -3.465], [1.96, 9.802, -3.465], [-1.96, 5.881, -3.465], [-1.96, 9.802, -3.465], [-5.881, 7.841, -2.079], [1.96, 3.921, -2.079], [1.96, 7.841, -2.079], [-1.96, 3.921, -2.079], [-1.96, 7.841, -2.079], [-1.96, 11.762, -2.079], [-3.921, 3.921, -0.693], [-3.921, 7.841, -0.693], [-3.921, 11.762, -0.693], [0.0, 0.0, -0.693], [0.0, 3.921, -0.693], [0.0, 7.841, -0.693], [-3.921, 5.881, 0.693], [-3.921, 9.802, 0.693], [-3.921, 13.722, 0.693], [0.0, 1.96, 0.693], [0.0, 5.881, 0.693], [0.0, 9.802, 0.693], [1.96, 9.802, 2.079], [-1.96, 5.881, 2.079], [-1.96, 9.802, 2.079], [-5.881, 5.881, 2.079], [-5.881, 9.802, 2.079], [1.96, 5.881, 2.079], [-1.96, 3.921, 3.465], [-1.96, 7.841, 3.465], [-1.96, 11.762, 3.465], [-5.881, 7.841, 3.465], [1.96, 3.921, 3.465], [1.96, 7.841, 3.465], [0.0, 0.0, 4.852], [0.0, 3.921, 4.852], [0.0, 7.841, 4.852], [-3.921, 3.921, 4.852], [-3.921, 7.841, 4.852], [-3.921, 11.762, 4.852], [0.017, 1.94, 6.259], [0.041, 5.903, 6.154], [-0.015, 9.8, 6.308], [-3.993, 5.866, 6.211], [-3.936, 9.806, 6.277], [-3.858, 13.723, 6.229], [-1.952, 5.889, 7.404], [1.99, 5.968, 7.515], [2.0, 9.763, 7.681], [-5.892, 9.745, 7.709], [-2.006, 9.807, 7.716], [-1.965, 13.667, 7.721], [1.804, 4.04, 8.867], [-1.762, 4.035, 8.831], [-2.121, 7.696, 8.909], [2.112, 7.777, 9.119], [-5.947, 7.771, 9.158], [-1.986, 11.706, 9.239], [0.024, 4.358, 9.546], [-0.085, 7.847, 10.04], [-3.669, 4.187, 10.404], [-4.191, 12.053, 10.547], [-3.93, 7.333, 10.481], [-3.879, 15.38, 10.86], [0.026, 4.648, 11.193], [-4.088, 5.714, 11.216], [-3.81, 13.611, 11.49], [-0.316, 8.322, 11.644], [-3.072, 3.137, 11.682], [-4.77, 11.001, 11.866], [-1.378, 5.524, 11.772], [-6.425, 8.222, 11.914], [-3.399, 8.195, 11.913], [1.235, 5.588, 12.03], [2.77, 8.207, 12.089], [0.014, 3.15, 12.11], [-2.007, 10.919, 12.243], [0.934, 9.317, 12.948], [-4.949, 9.234, 13.059], [-1.777, 9.054, 12.953], [-2.926, 6.339, 12.947], [2.779, 6.38, 13.14], [0.295, 1.472, 13.154], [-6.288, 6.603, 13.172], [-0.441, 11.658, 13.152], [-3.524, 11.955, 13.226], [-0.33, 6.726, 13.071], [1.67, 3.877, 13.265], [-1.738, 3.952, 13.117], [-4.682, 7.383, 14.379], [-3.358, 10.024, 14.452], [1.181, 7.473, 14.472], [-0.414, 10.058, 14.505], [-3.638, 15.258, 14.607], [-1.479, 2.277, 14.507], [-0.143, 4.89, 14.519], [-1.774, 7.498, 14.465], [-6.24, 10.07, 14.703], [-1.915, 12.61, 14.594], [-3.039, 4.871, 14.552], [-4.925, 12.701, 14.759], [-0.272, 6.632, 15.78], [1.328, 4.079, 15.947], [-4.621, 8.986, 15.792], [-3.132, 6.589, 15.821], [-1.565, 4.001, 15.815], [0.01, 1.476, 15.883], [-5.939, 6.404, 15.837], [-0.498, 11.798, 15.94], [1.033, 9.23, 15.792], [2.599, 6.692, 15.889], [-3.281, 11.623, 15.889], [-1.852, 9.173, 15.822], [1.047, 7.559, 17.132], [-5.429, 12.995, 17.376], [-3.245, 10.013, 17.15], [-1.701, 7.454, 17.131], [-0.262, 4.97, 17.142], [-6.737, 10.375, 17.363], [-4.608, 7.342, 17.099], [-2.969, 4.847, 17.151], [-1.595, 2.326, 17.144], [-4.146, 15.616, 17.316], [-1.92, 12.651, 17.257], [-0.442, 10.044, 17.188], [-1.598, 5.637, 18.636], [-0.341, 3.293, 18.636], [-6.193, 8.467, 18.057], [-4.866, 6.116, 18.899], [-2.928, 3.056, 18.662], [2.285, 8.578, 18.622], [-3.586, 13.7, 18.036], [-2.277, 10.857, 18.85], [-0.289, 8.255, 18.636], [0.964, 5.935, 18.625], [-4.853, 11.067, 18.169], [-3.676, 8.496, 19.136], [-0.333, 6.714, 20.135], [1.185, 4.173, 19.913], [-5.272, 9.528, 19.566], [-3.117, 6.601, 19.978], [-1.664, 4.105, 20.12], [-0.172, 1.58, 19.997], [-6.572, 6.995, 19.469], [-0.601, 12.003, 19.729], [0.984, 9.316, 20.16], [2.469, 6.783, 19.948], [-3.737, 12.201, 19.506], [-1.761, 9.212, 20.005], [-3.129, 4.844, 21.355], [-1.464, 2.27, 21.472], [-3.843, 15.421, 21.157], [-2.02, 12.528, 21.122], [-0.448, 10.037, 21.452], [1.179, 7.498, 21.435], [-5.109, 12.78, 21.121], [-3.21, 9.908, 21.352], [-1.763, 7.482, 21.412], [-0.136, 4.869, 21.405], [-6.451, 10.165, 21.186], [-4.557, 7.285, 21.329]]}}], "notes_on_the_results": {"notes": ["the relaxation of cell 1 stopped before it had settled, so those values aren't a fully relaxed interface's", "at this strain the contact's ideal crystal is unstable, and distorts in the cell as it does in the bulk; the interface energy is rough, since a thin film needn't distort just as that bulk does, and each 0.03 eV an atom between them is worth about 0.3 J/m², or 35% of a typical 1 J/m²", "in its cell the two crystals have mixed, so the interface isn't abrupt: the barrier there is that of the mixed layer found, and not of the contact's own crystal and face, and the interface energy includes the heat of that reaction, as far as this thin cell and short search let it go", "the search could add or remove atoms at the chemical potentials given, as if from a reservoir, and the interface energy includes what that gained; had the two crystals been their only source, with pure elements left over, the same cells would give 0.18 J/m², or less if those elements reacted in turn", "the learned potential has this contact's own cell up to 44% from r²SCAN's, so its choice of cells is less sure"]}, "run_times": ["structure search with the learned potential PET-MAD, 7 runs (117 to 249 atoms): 621 to 1,741 s each on 16 vCPUs (AMD EPYC).", "r²SCAN relaxation in our DFT code (235 atoms): 2,028 s on 16 vCPUs (Intel Xeon).", "r²SCAN single point in our DFT code (235 atoms): 669 s on 60 vCPUs (AMD EPYC).", "relaxation of the strained bulk contact with the learned potential PET-MAD (2 atoms): 21 s on 4 vCPUs (AMD EPYC).", "relaxations of a shaken bulk supercell with the learned potential PET-MAD (96 atoms): 94 s on 16 vCPUs (Intel Xeon).", "r²SCAN relaxation of a bulk supercell of the contact in our DFT code (96 atoms): 132 s on 16 vCPUs (AMD EPYC).", "r²SCAN single point of a bulk supercell of the contact in our DFT code, 2 runs (96 atoms): 27 to 287 s each on 16 vCPUs (AMD EPYC, Intel Xeon).", "r²SCAN single points of the bulk references in our DFT code (2 atoms): 6 s on 16 vCPUs (AMD EPYC)."]}